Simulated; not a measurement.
{"formula": "ScCu4Ag", "space_group": "F-43m", "property": "plasma frequency and Fermi velocity", "method": {"name": "r²SCAN", "program": "The DFT code and BoltzTraP2 26.3.1", "known_error": "In our tests on 28 metals, its plasma frequencies missed the measured ones by 13% in the median and were mostly too high, most of all in the magnets Fe and FeSn, at 1.7 and 2.6 times the measured."}, "notes": ["BoltzTraP2 interpolated the bands from 560 irreducible k-points. The sums over the Fermi surface are at 300 K, without spin–orbit coupling. The plasma frequency is Drude's, unscreened. All electrons are taken to have one mean free path λ, which isn't calculated. Correlations that make electrons heavier are left out."], "structure": {"cell": {"a": 6.929}, "sites": [["Sc", "4a", 0, 0, 0], ["Cu", "16e", 0.6246, 0.6246, 0.6246], ["Ag", "4c", 0.25, 0.25, 0.25]], "relaxed_in": "r²SCAN", "starting_structure": "a calculated one from the Alexandria database"}, "values": {"plasma_frequency_eV": 4.27, "rms_fermi_velocity_1e5_m_per_s": 3.95, "resistivity_times_mean_free_path_1e-16_ohm_m2": 12.1}, "ground_state": {"method": "r²SCAN", "program": "dft", "energy_above_hull_meV_per_atom": 0, "magnetic_order": "none"}, "notes_on_the_results": {"notes": ["On their own k-mesh, these sums have 0.62 states per eV and atom at the Fermi level."]}, "run_times": {"this_property": ["r²SCAN single point with band energies, 6 runs (6 atoms, 8×8×8 k-mesh): from 13 s (bands at 45 k-points) to 42 s (bands at 320 k-points) on 4 vCPUs (AMD EPYC), summing to 2.5 min.", "r²SCAN single point with band energies (6 atoms, 8×8×8 k-mesh, bands at 560 k-points): 20 s on 16 vCPUs (AMD EPYC).", "BoltzTraP2, band interpolation and Boltzmann transport, 4 runs (6 atoms, 4 bands): from 8 s (45 irreducible k-points) to 11 s (560 irreducible k-points) on 4 vCPUs (Intel Xeon), summing to 38 s.", "Together these used 18 vCPU-minutes."]}}